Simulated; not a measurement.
{"formula": "Eu2CrO3", "space_group": "Immm", "property": "orbital make-up of the electronic states", "method": {"name": "r²SCAN+U (U = 1 eV on Cr), with Löwdin's projections of the states", "program": "our DFT code", "known_error": "In our tests on eleven compounds of Cr to Ni, VASP's U, which acts on other orbitals than our DFT code's, gave the d states 1 to 9 points more of the valence edge, in one made the lowest empty state another band's, and moved the d states' centre up by up to 0.4 eV and the anion's p down by up to 0.6 in the five where those were compared, while another choice of orbitals often changes a share by 10 to 60% of itself."}, "notes": ["Our DFT code projects the states on free atoms' orbitals, made orthogonal by Löwdin's method, and our own script averages over energy, so counts and shares are approximate.", "A shell's centre is the mean energy of the middle 80% of its filled states, over all its element's atoms, and its marks are the means around their 10% and 90% points. Its count includes its share of the bonds, so a formally empty shell has one too.", "What a shell has below the lowest energy that is counted, as in the 2s bands of N, O and F, is left out, so its count can be short.", "Energies are from the Fermi level, and states are counted down to −12 eV. A shell may have gaps between its marks, so its centre is a mean and needn't be a level. Weight in a distant band can pull a mark far out, and the centre too.", "The U lowers the filled states of the shell that it acts on and raises the empty ones, so these figures depend on its size.", "Densities of states are of both spins, and are converged to about 5%, except beside narrow peaks and in dips. Those at the Fermi level are averaged over about 0.1 eV, so beside a steep edge they take in its tail.", "The rest of the states lies in shells that aren't named, such as most elements' outer s, or in no orbital, as between the atoms. Most metals' empty p shells aren't projected on, so their neighbours' counts and shares take in part of that weight.", "The d shell of Eu is wide enough to take in part of the neighbours' states, so its weight in the filled states and at the Fermi level can be too high.", "These states are calculated without spin–orbit coupling, which would split Eu 4f.", "The remaining notes are on the crystal's structure and ground state.", "r²SCAN can make the volume of a compound of divalent Eu 5% too small.", "r²SCAN+U can choose the wrong magnetic order, or give one to a crystal that really has none."], "caution": "The crystal's structure or ground state is in some doubt; see the notes after the results.", "structure": {"cell": {"a": 3.479, "b": 3.874, "c": 12.617}, "sites": [["Eu", "4i", 0, 0, 0.3532], ["Cr", "2a", 0, 0, 0], ["O", "2d", 0.5, 0, 0.5], ["O", "4i", 0, 0, 0.1611]], "relaxed_in": "r²SCAN+U (U = 1 eV on Cr)", "starting_structure": "a calculated one from the Open Quantum Materials Database"}, "values": {"filled_shells": {"Eu 5d": {"electrons_per_atom": 1.1, "centre_eV": -4.54, "lower_mark_eV": -6.5, "upper_mark_eV": -0.9}, "Eu 4f": {"electrons_per_atom": 6.8, "centre_eV": -0.33, "lower_mark_eV": -0.5, "upper_mark_eV": -0.1}, "Cr 3d": {"electrons_per_atom": 4.4, "centre_eV": -3.17, "lower_mark_eV": -6.3, "upper_mark_eV": -1.8}, "O 2p": {"electrons_per_atom": 4.9, "centre_eV": -5.09, "lower_mark_eV": -6.6, "upper_mark_eV": -3.6}}, "states_at_the_fermi_level_per_eV_per_atom": 0.68, "mean_states_per_eV_per_atom_in_ranges_from_the_fermi_level": {"−1.5 to 0 eV": 1.56, "−0.3 to 0 eV": 2.89, "0 to 0.3 eV": 0.35, "0 to 1.5 eV": 0.15}, "shares_at_the_fermi_level_percent": {"Eu 4f": 86, "Eu 5d": 4, "Cr 3d": 4, "O 2p": 3, "the rest": 2}, "states_at_the_fermi_level_per_eV_per_atom_of_its_element": {"Eu 5d": 0.091, "Eu 4f": 1.76, "Cr 3d": 0.17, "O 2p": 0.044}}, "ground_state": {"method": "r²SCAN+U", "program": "our DFT code", "energy_above_hull_meV_per_atom": 45, "magnetic_order": "antiferromagnetic"}, "notes_on_the_results": {"notes": ["Within 1.5 eV of the Fermi level the density of states, per eV and atom and averaged over about 0.1 eV, is highest (6.01) at −0.35 eV. It stays above half of that from −0.53 to −0.12 eV. Unaveraged, it is under 0.002, as in a gap or a very light band, from about −1.87 to −0.82 eV.", "The remaining notes are on the crystal's structure and ground state.", "The lowest calculated mixture of competing phases rests on the fitted energy of Cr, with which that metal's compounds are usually off by 0.1 eV for each of its atoms, and seldom by over 0.3. Alloys and other metal-rich compounds of Cr are left out in r²SCAN+U, and one of them might lower the mixture.", "In its magnetic order, a distortion strains the crystal by up to 0.3%, which is averaged out in the structure that is given.", "The electrons with a U may settle in several states, and this is the lowest that a search found in this cell.", "r²SCAN puts europium's filled 4f states too high, which often closes a gap. In that functional the crystal's electrons nearly fill whole bands, so the real one may well be a semiconductor."]}, "run_times": {"this_property": ["Our DFT code, r²SCAN+U single point with density of states (12 atoms, 448 k-points, 2,548-point k-mesh for the density of states, spin-polarised): 2.0 min on 16 vCPUs (Intel Xeon)."]}}